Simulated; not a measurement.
{"material": "amorphous C₈₇H₁₃ at 2.277 g/cm³", "family": "covalent amorphous films", "design": {"base": "C", "second": "H", "second_percent": 13, "third": null, "third_percent": 0, "fourth": null, "fourth_percent": 0, "packing": 71}, "nominal_atomic_percent": {"C": 87.0, "H": 13.0}, "method": "One cell of this glass, which learned potentials quenched from the melt and DFT then relaxed. One cell's values scatter about the glass's. Springs hindered gas molecules from forming while it was hot, and where there is Si they also hinder any O from bonding to C or H. The density is an input. So fast a quench leaves far more dangling bonds than a real film has, and the composition may really crystallise or unmix. VASP then calculated the cells in r²SCAN+rVV10 at one k-point, without spin. A cell counts as relaxed if no force is over 0.15 eV/Å. A learned potential proposes how the ions follow a strain or a field, and directions in which it slides are pinned. That can leave one cell's modulus a fifth too high. The moduli are Voigt's averages, an upper bound. Neighbours are counted within 0.4 Å of the sum of their covalent radii but not across four-membered rings, and their means are over the atoms other than hydrogen. The mean bond length averages each kind of bond's median, and leaves out bonds to hydrogen. The formation energy is from the elements' crystals and molecules, whose runs had their own cutoff and k-meshes, with no correction. The electrons' responses are plain r²SCAN's. The spectrum is of independent electrons on a finer mesh, with the empty bands raised by HSE06's shift. The index is at 633 nm, from ε∞ in a finite field, with that spectrum's dispersion. A defect's absorption can pull a cell's index below √ε∞.", "check_against_measurements": {"summary": "Against measurements on deposited films, at their measured densities, this method's mean error, and its root-mean-square error in a change, were: Young's modulus 15% high and 31% (9 cases, and 4 with no value); index 31% high and 76% (10 cases, and 7 with no value); dielectric constant κ 4% low and 23% (13 cases, and 1 with no value). Over amorphous materials of all sorts, they were 1% high and 2% for 50 bond lengths, and 1% high and 13% for 53 coordination numbers. The index did no better than predicting no change. No formation energy or thermal conductivity was compared.", "properties": {"Young's modulus": {"bar": "missed, with an error in a change of 31%, against a bar of 22% and 143% for predicting no change", "least_change_taken_as_resolved": "37%"}, "dielectric constant κ": {"bar": "missed, with an error in a change of 23%, against a bar of 15% and 40% for predicting no change", "least_change_taken_as_resolved": "27%"}, "mean bond length": {"bar": "missed, with an error in a change of 2.7% among films, against a bar of 2% and 22% for predicting no change", "least_change_taken_as_resolved": "4%"}, "mean coordination number": {"bar": "missed, with an error in a change of 13% (15% among films), against a bar of 10% and 69% for predicting no change", "least_change_taken_as_resolved": "17%"}}, "failed": {"refractive index": "an error in a change of 76%, against a bar of 3.5% and 18% for predicting no change"}}, "atoms_in_the_cell": {"C": 94, "H": 14}, "density_g_per_cm3": 2.277, "youngs_modulus_gpa": 275.063, "mean_coordination": 3.234, "mean_bond_length_angstrom": 1.455, "formation_energy_ev_per_atom": 0.444, "pressure_gpa": 2.929, "bulk_modulus_gpa": 192.747, "shear_modulus_gpa": 108.966, "hse06_gap_between_levels_at_gamma_ev": 0.439, "failures": ["It gave no response to a field. Its gap in r²SCAN is under 0.25 eV, which is too narrow for a finite field."], "structure_from_the_learned_potential": {"cubic_cell_side_angstrom": 9.412, "positions_angstrom": {"C": [[5.948, 8.668, 0.053], [5.806, 4.566, 6.227], [0.175, 4.994, 8.332], [3.946, 6.67, 2.534], [0.444, 5.335, 5.897], [2.793, 6.28, 9.054], [8.68, 3.732, 0.794], [5.847, 2.045, 6.764], [8.808, 8.255, 7.395], [2.888, 6.277, 4.825], [5.9, 1.777, 5.338], [5.825, 2.849, 4.417], [6.017, 7.881, 8.135], [1.693, 3.88, 2.233], [0.426, 7.756, 1.463], [2.414, 1.147, 4.472], [1.608, 4.41, 0.887], [2.188, 5.193, 4.245], [4.09, 0.826, 9.361], [5.099, 7.138, 1.761], [2.847, 1.248, 7.063], [9.156, 8.831, 6.201], [7.68, 7.216, 3.553], [5.485, 3.733, 1.996], [0.69, 2.356, 7.768], [5.931, 5.373, 8.755], [0.638, 4.585, 7.079], [1.117, 4.629, 4.903], [3.216, 0.502, 2.182], [5.889, 4.2, 4.878], [5.986, 0.361, 4.707], [2.426, 4.842, 2.931], [8.679, 1.364, 4.989], [1.266, 2.694, 2.778], [6.856, 0.448, 3.366], [6.226, 7.092, 5.542], [7.264, 8.019, 9.079], [1.877, 2.47, 4.153], [8.85, 2.83, 4.865], [5.758, 6.431, 7.835], [3.275, 8.466, 4.266], [2.734, 0.703, 5.776], [2.26, 2.518, 7.44], [7.972, 1.508, 0.391], [5.863, 2.638, 2.957], [0.133, 8.627, 2.607], [9.336, 6.613, 5.941], [3.749, 7.107, 3.941], [3.021, 7.858, 6.655], [1.201, 3.265, 6.691], [4.012, 9.392, 1.203], [2.616, 5.39, 0.729], [3.096, 5.707, 2.037], [9.362, 0.54, 2.713], [7.656, 6.805, 2.247], [3.136, 8.768, 5.611], [5.014, 8.326, 1.125], [6.22, 5.229, 3.92], [8.785, 6.122, 8.325], [6.373, 1.536, 2.387], [9.189, 1.371, 7.516], [6.748, 6.552, 4.36], [5.736, 3.482, 7.237], [9.329, 7.879, 5.21], [0.322, 1.84, 2.115], [6.897, 5.608, 0.422], [6.166, 8.571, 5.754], [2.34, 7.563, 9.038], [2.794, 6.554, 6.164], [6.213, 3.315, 0.611], [8.217, 8.884, 8.448], [8.861, 2.324, 1.167], [7.969, 6.643, 0.029], [6.002, 8.951, 7.073], [2.923, 0.197, 3.531], [9.011, 0.806, 6.173], [6.012, 5.022, 2.597], [0.929, 3.181, 5.138], [5.909, 0.877, 7.603], [3.26, 0.356, 8.134], [6.527, 1.71, 0.732], [2.907, 8.404, 7.965], [6.362, 6.177, 1.737], [5.78, 3.969, 8.591], [0.419, 4.367, 0.209], [8.352, 0.442, 3.837], [1.428, 8.158, 0.581], [7.424, 4.197, 0.671], [5.672, 0.767, 9.106], [8.662, 6.94, 1.31], [8.426, 0.821, 8.622], [8.862, 6.897, 7.219], [8.749, 8.239, 3.887], [5.819, 6.041, 6.506]], "H": [[4.976, 0.183, 4.32], [4.395, 3.779, 1.873], [4.74, 7.1, 4.404], [2.788, 3.085, 4.165], [6.72, 8.915, 2.85], [3.835, 1.865, 0.176], [2.414, 5.788, 6.806], [3.479, 5.991, 8.279], [0.595, 2.809, 8.739], [1.623, 9.215, 0.704], [8.55, 3.24, 3.904], [2.772, 1.435, 1.857], [8.259, 3.339, 5.629], [2.716, 3.053, 8.268]]}}, "structure_relaxed_by_dft": {"cubic_cell_side_angstrom": 9.412, "positions_angstrom": {"C": [[5.938, 8.656, 0.061], [5.8, 4.552, 6.225], [0.138, 5.0, 8.339], [3.952, 6.677, 2.56], [0.414, 5.323, 5.908], [2.844, 6.287, 9.067], [8.666, 3.759, 0.806], [5.826, 2.04, 6.753], [8.733, 8.236, 7.351], [2.937, 6.27, 4.868], [5.885, 1.76, 5.337], [5.808, 2.838, 4.406], [5.97, 7.866, 8.135], [1.661, 3.914, 2.245], [0.417, 7.735, 1.439], [2.457, 1.186, 4.482], [1.583, 4.461, 0.905], [2.239, 5.191, 4.286], [4.108, 0.855, 9.381], [5.104, 7.148, 1.782], [2.88, 1.279, 7.081], [9.147, 8.806, 6.166], [7.678, 7.201, 3.553], [5.456, 3.704, 1.981], [0.701, 2.342, 7.764], [5.91, 5.348, 8.751], [0.611, 4.58, 7.098], [1.157, 4.62, 4.95], [3.231, 0.534, 2.195], [5.873, 4.181, 4.866], [6.003, 0.345, 4.708], [2.419, 4.87, 2.964], [8.694, 1.375, 4.981], [1.274, 2.709, 2.771], [6.871, 0.44, 3.364], [6.197, 7.085, 5.534], [7.237, 8.008, 9.079], [1.892, 2.49, 4.153], [8.846, 2.842, 4.88], [5.727, 6.414, 7.836], [3.316, 8.498, 4.273], [2.755, 0.731, 5.786], [2.322, 2.567, 7.425], [8.004, 1.491, 0.374], [5.849, 2.62, 2.943], [0.126, 8.615, 2.574], [9.281, 6.581, 5.909], [3.739, 7.121, 3.951], [3.049, 7.897, 6.669], [1.225, 3.268, 6.702], [4.017, 9.408, 1.215], [2.63, 5.398, 0.752], [3.114, 5.707, 2.055], [9.384, 0.542, 2.684], [7.661, 6.77, 2.25], [3.176, 8.803, 5.618], [5.004, 8.327, 1.139], [6.197, 5.212, 3.906], [8.725, 6.116, 8.296], [6.378, 1.523, 2.374], [9.224, 1.343, 7.504], [6.741, 6.541, 4.35], [5.736, 3.458, 7.225], [9.325, 7.859, 5.178], [0.354, 1.84, 2.08], [6.866, 5.606, 0.427], [6.134, 8.546, 5.749], [2.387, 7.568, 9.046], [2.806, 6.584, 6.198], [6.2, 3.292, 0.606], [8.167, 8.872, 8.405], [8.9, 2.334, 1.119], [7.931, 6.638, 0.018], [5.939, 8.936, 7.078], [2.961, 0.235, 3.54], [9.054, 0.79, 6.151], [5.994, 5.0, 2.585], [0.947, 3.183, 5.147], [5.885, 0.854, 7.599], [3.278, 0.396, 8.157], [6.538, 1.689, 0.737], [2.942, 8.432, 7.979], [6.347, 6.175, 1.739], [5.769, 3.945, 8.587], [0.382, 4.44, 0.243], [8.376, 0.455, 3.813], [1.449, 8.141, 0.589], [7.396, 4.192, 0.675], [5.681, 0.754, 9.121], [8.661, 6.894, 1.301], [8.445, 0.803, 8.608], [8.768, 6.871, 7.178], [8.749, 8.242, 3.848], [5.806, 6.017, 6.505]], "H": [[4.991, 0.153, 4.303], [4.366, 3.756, 1.853], [4.761, 7.107, 4.373], [2.789, 3.13, 4.156], [6.725, 8.905, 2.849], [3.874, 1.9, 0.203], [2.357, 5.867, 6.857], [3.547, 5.983, 8.305], [0.63, 2.742, 8.751], [1.659, 9.195, 0.745], [8.535, 3.263, 3.922], [2.784, 1.469, 1.873], [8.268, 3.354, 5.659], [2.739, 3.1, 8.279]]}}, "run_times": ["melt and quenches on learned NEPs in LAMMPS, and an anneal on PET-MAD-S 1.6, 6 runs (108 to 109 atoms): 3,238 to 3,768 s each on 4 vCPUs (Intel Xeon).", "r²SCAN+rVV10 relaxation in VASP, 4 runs (108 to 109 atoms): 236 to 655 s each on 16 vCPUs (AMD EPYC).", "r²SCAN response to a field in VASP, with no result, 2 runs: 36 to 3,564 s each on 16 vCPUs (AMD EPYC, Intel Xeon).", "r²SCAN+rVV10 elastic constants in VASP, 4 runs (108 to 109 atoms): 417 to 1,060 s each on 16 vCPUs (AMD EPYC, Intel Xeon).", "HSE06 levels in VASP, 3 runs (108 to 109 atoms): 70 to 94 s each on 16 vCPUs (AMD EPYC).", "r²SCAN optical spectrum in VASP, 3 runs (108 to 109 atoms): 307 to 615 s each on 16 vCPUs (AMD EPYC).", "r²SCAN response to a field in VASP (108 atoms): 776 s on 16 vCPUs (Intel Xeon).", "r²SCAN+rVV10 force constants in VASP (108 atoms): 658 s on 16 vCPUs (AMD EPYC)."]}